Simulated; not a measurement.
{"formula": "Tl3MnIn3I8", "space_group": "R-3m", "property": "altermagnetism and spin splitting", "method": {"name": "r²SCAN+U+rVV10 (U = 1.7 eV on Mn)", "program": "dft", "known_error": "Its classing of a given order agreed with a second analysis for all 137 antiferromagnets in our tests, so it is as sure as the calculated order and structure."}, "notes": ["The values leave out spin–orbit coupling.", "The remaining notes are on the crystal's structure and ground state.", "In our tests on five chlorides and bromides, the gap in r²SCAN with a U was up to 1.5 eV too narrow.", "With spin–orbit coupling a gap in r²SCAN+U+rVV10 is usually too narrow, so it needn't be nearer the real one than the gap without.", "r²SCAN+U+rVV10 can choose the wrong magnetic order, or give one to a crystal that really has none."], "caution": "The crystal's structure or ground state is in some doubt; see the notes after the results.", "structure": {"cell": {"a": 9.683, "c": 23.825}, "sites": [["Tl", "9d", 0.5, 0, 0.5], ["Mn", "3a", 0, 0, 0], ["In", "9e", 0.5, 0, 0], ["I", "6c", 0, 0, 0.2511], ["I", "18h", 0.1447, 0.8553, 0.0715]], "relaxed_in": "r²SCAN+U+rVV10 (U = 1.7 eV on Mn)", "starting_structure": "a calculated one from the Alexandria database"}, "values": {"is_altermagnet": false, "largest_spin_moment_within_a_sphere_μB": 4.66}, "ground_state": {"method": "r²SCAN+U+rVV10", "program": "dft", "energy_above_hull_meV_per_atom": 67, "magnetic_order": "antiferromagnetic"}, "notes_on_the_results": {"notes": ["In the calculated order, spins are opposed in 2/3 of the Mn–Mn pairs at 9.68 Å and in 2/3 at 9.71 Å. The real crystal's pattern can be another.", "It isn't an altermagnet, since a translation takes one spin's atoms to the other's, which makes the two spins' bands the same at every k-point. None of the orders that were searched is one.", "The remaining notes are on the crystal's structure and ground state.", "The spins lie 9.7 Å or more apart and hardly couple, so they would be paramagnetic at all but the lowest temperatures.", "The ground state's band edges weren't searched for again with spin–orbit coupling, so its gap with that may be too wide."]}}